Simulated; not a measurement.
{"formula": "ZrP2S6", "space_group": "P4_2/m", "property": "core-level shift in X-ray photoemission", "of": {"line": "Zr 3d", "reference": "zirconium, in space group 194"}, "method": {"name": "r²SCAN without spin–orbit coupling, with a core electron taken out of one atom in a supercell of 36 atoms, and the valence electrons relaxed (ΔSCF). Our own script subtracts the reference crystal's result", "program": "VASP 6.6.1, with our DFT code and pydefect 0.10.1 for a charged supercell's images", "known_error": "In our tests on 31 lines of mostly covalent crystals with a gap and no oxygen or halogen, it missed the measured shifts by 0.3 eV on average, usually too high, and by about 0.9 in diamond, AlN and ZnS, while in ionic oxides most shifts were about 1 eV too high."}, "notes": ["The hole leaves the supercell charged. The screening part includes a correction of +0.39 eV for its periodic images, with the electrons' permittivity of 5.0 to 6.9 that our DFT code gives in r²SCAN.", "Counted from the valence band's top, as the known error's measurements of such crystals are too, a shift tells as much of that top as of the atom's charge. Counted from the Fermi level, as most spectra are, the line would lie higher by up to that top's real distance from the conduction band. The top is r²SCAN's, whose error differs between kinds of state, so a small shift between two crystals with unlike tops may be the functional's.", "A positive shift is a higher binding energy than the reference's. The initial-state part is from the level's depth in the ground state, and the screening part is positive where the hole is screened less well than in the reference. Satellites, vibrations and surfaces are left out.", "The level's depth is from the crystal's own cell, and the screening part from two runs of the supercell with the same settings, with the hole and without. There the hole's atom is a species of its own, and the others may have softer PAW files.", "The reference was calculated at its measured structure.", "The remaining notes are on the crystal's structure and ground state.", "The gap in r²SCAN is typically 20 to 30% too narrow, by our tests."], "structure": {"cell": {"a": 6.8, "c": 9.548}, "sites": [["Zr", "2e", 0, 0, 0.25], ["P", "4j", 0.0554, 0.3431, 0], ["S", "4j", 0.1807, 0.8405, 0], ["S", "8k", 0.207, 0.3066, 0.1791]], "relaxed_in": "r²SCAN", "starting_structure": "a calculated one from the Materials Project"}, "values": {"binding_energy_from_the_valence_band_top_eV": 180.51, "binding_energy_shift_eV": 1.71, "initial_state_part_eV": 0.79, "screening_part_eV": 0.91, "counted_from": "the valence band's top", "reference_counted_from": "the Fermi level"}, "ground_state": {"method": "r²SCAN", "program": "our DFT code", "energy_above_hull_meV_per_atom": 0, "magnetic_order": "none"}, "run_times": {"this_property": ["Our DFT code, r²SCAN DFPT permittivity and Born charges with their ground state (18 atoms, 54 k-points, further k-points of its own for the field's response): 27 s on 16 vCPUs (AMD EPYC).", "pydefect, image-charge correction: 2 s on 4 vCPUs (AMD EPYC).", "Its runs, timed or not, include those on its reference."]}}